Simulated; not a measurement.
{"formula": "Sr2YMg9", "space_group": "R-3m", "property": "Bader charges", "method": {"name": "r²SCAN, with Bader's analysis of the density", "program": "our DFT code", "known_error": "In our tests on over 100 crystals, our DFT code's and VASP's mean charges of an element differed by 0.01 e in the median, and by about 0.3 e at most, in perchlorates, where our DFT code's match a calculation with all the electrons."}, "notes": ["Sites are numbered by element in the order of the structure's list, and are given only where an element's atoms differ by 0.05 e or more.", "A Bader charge is not an oxidation state: in a salt it's usually smaller, and in an alloy it also counts how the atoms share the space.", "Our own script averages the atoms' charges, and gives any maximum of the density on a bond between two like atoms of a non-metal or metalloid to those atoms.", "Electrons between the atoms, as in an electride, count as an atom's unless the density has a maximum there."], "structure": {"cell": {"a": 6.229, "c": 29.966}, "sites": [["Sr", "6c", 0, 0, 0.1402], ["Y", "3a", 0, 0, 0], ["Mg", "3b", 0, 0, 0.5], ["Mg", "6c", 0, 0, 0.3336], ["Mg", "18h", 0.166, 0.834, 0.2531]], "relaxed_in": "r²SCAN", "starting_structure": "a calculated one from the Alexandria database"}, "values": {"mean_charges_e": {"Sr": 1.18, "Y": 1.31, "Mg": -0.41}, "charges_of_unlike_sites_e": {"Mg1": -0.31, "Mg2": -1.83, "Mg3": 0.05}, "mean_basin_volumes_Å3": {"Sr": 23.6, "Y": 25.9, "Mg": 29.2}}, "ground_state": {"method": "r²SCAN", "program": "our DFT code", "energy_above_hull_meV_per_atom": 50, "magnetic_order": "none"}, "run_times": {"this_property": ["Our DFT code, r²SCAN single point with Bader charges (12 atoms, 256 k-points): 33 s on 4 vCPUs (AMD EPYC)."]}}